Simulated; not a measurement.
{"formula": "PtAl", "space_group": "P2_13", "property": "relaxed structure and formation energy", "method": {"name": "r²SCAN", "program": "our DFT code", "known_error": "On alloys and other crystals with few anions or none in our tests, it missed measured formation enthalpies by 0.05 eV per atom and volumes by 1.5% on average."}, "notes": ["A learned potential took the relaxation's first steps, and DFT finished it. No distortion of lower symmetry was looked for, except any that an order of spins or orbitals brings, so the crystal may be unstable against one.", "The values with spin–orbit coupling rest on a further run, with no atom moved. All the others leave it out. In our tests on six compounds, our DFT code and VASP differed by 0.01 eV per atom on average in the coupling's effect on the formation energy.", "The hull is built from a list of measured and predicted phases of these elements, in the same method. Most of those were relaxed by a learned potential and then loosely by DFT, which in a few left the potential's cell as it was.", "In our tests the cohesive energies of 22 transition metals missed by 0.4 eV per atom on average, and a compound carries its elements' errors in proportion.", "The states at the Fermi level are averaged over about 0.1 eV.", "The formation energy is relative to fcc Pt and fcc Al."], "caution": "Some of these results are doubtful; see the notes after them.", "values": {"formation_energy_eV_per_atom": -1.11, "energy_above_hull_meV_per_atom": 0, "cohesive_energy_eV_per_atom": 5.75, "band_gap_eV": 0.0, "states_at_fermi_level_per_eV_per_atom": 0.14, "unenhanced_sommerfeld_coefficient_mJ_per_K2_per_mol_of_atoms": 0.34, "density_g_per_cm3": 12.7, "volume_Å3_per_atom": 14.51, "magnetic_order": "none", "formation_energy_with_spin_orbit_eV_per_atom": -1.079, "band_gap_with_spin_orbit_eV": 0.0, "states_at_fermi_level_with_spin_orbit_per_eV_per_atom": 0.17, "dimensions_of_bonding": 3, "is_polar": false, "nearest_neighbours_Å": {"Pt–Al": 2.6}, "neighbours": {"Pt": "7 Al (3 at 2.60, 3 at 2.61 and 1 at 2.63 Å) and 6 Pt at 3.02 Å", "Al": "7 Pt (3 at 2.60, 3 at 2.61 and 1 at 2.63 Å) and 6 Al at 3.02 Å"}, "lowest_mixture_of_other_formulas": [{"formula": "Pt2Al3", "space_group": "P-3m1", "share_of_atoms": 0.556, "formation_energy_eV_per_atom": -1.083, "structure_is_from": "the Materials Project"}, {"formula": "Pt5Al3", "space_group": "Pbam", "share_of_atoms": 0.444, "formation_energy_eV_per_atom": -0.96, "structure_is_from": "the Materials Project"}], "energy_above_that_mixture_meV_per_atom": -82}, "measured": ["The measured topological class is that of a semimetal whose bands touch, at about 20 K, by angle-resolved photoemission, on a cleaved crystal (Schröter et al., arXiv:1812.03310, 2018).", "The measured melting point is 1827 K (quoted by Tshawe, thesis, 2008).", "The measured resistivity is 51 μΩ cm, of which about 5 μΩ cm is residual, at 300 K, by electrical transport, on a single crystal (Saini et al., arXiv:2206.01159, 2022).", "The measured Sommerfeld coefficient is about 0.86 mJ/K² per mole of formula units, at low temperatures, from the heat capacity, on a single crystal (Saini et al., arXiv:2310.04717, 2023).", "Measured: Sommerfeld coefficient 0.43 mJ/(K² mol of atoms) (roughly, at low temperatures, from the heat capacity, on a single crystal).", "Measured: band gap 0 eV (cubic chiral B20 (FeSi type), metallic, no gap).", "Measured: density 12.8 g/cm³ (X-ray).", "Measured: formation enthalpy -47.95 kcal/mol (298 K).", "Measured: formation enthalpy -47.95 kcal/mol, or -1.04 eV/atom (298 K)."], "structure": {"cell": {"a": 4.879}, "sites": [["Pt", "4a", 0.0951, 0.0951, 0.0951], ["Al", "4a", 0.4059, 0.4059, 0.4059]], "relaxed_in": "r²SCAN", "before_relaxation": {"source": "a calculated one from the Materials Project", "space_group": "P2_13", "cell": {"a": 4.879}, "sites": [["Pt", "4a", 0.0949, 0.0949, 0.0949], ["Al", "4a", 0.406, 0.406, 0.406]]}}, "notes_on_the_results": {"notes": ["Learned potentials relaxed some other structures of this formula and put them higher, and DFT didn't calculate them, so one may still be lower. The nearest are in space groups R-3 and Pm-3m, and are estimated to lie about 25 and 120 meV per atom higher.", "The relaxed crystal is itself among the listed phases, one from the Materials Project, and the Materials Project or the COD lists a sample in its space group.", "No lower state came from starting with parallel spins.", "Its electrons could fill whole bands, but these overlap the next by at least 1.21 eV."]}, "run_times": {"relaxation_and_ground_state": ["Our DFT code, r²SCAN single point, 5 runs (8 atoms): from 4 s (250 k-points, light settings) to 16 s (250 k-points, spin-polarised, light settings) on 4 vCPUs (Intel Xeon), summing to 46 s.", "Our DFT code, r²SCAN relaxation (8 atoms, 432 k-points, 5 steps): 25 s on 4 vCPUs (Intel Xeon).", "Our DFT code, r²SCAN single point with band energies (8 atoms, 432 k-points, bands at 121 k-points): 16 s on 4 vCPUs (Intel Xeon).", "Our DFT code, r²SCAN single point with density of states (8 atoms, 250 k-points, 2,000-point k-mesh for the density of states): 11 s on 4 vCPUs (Intel Xeon).", "Our DFT code, r²SCAN+SOC single point with density of states (8 atoms, 250 k-points, 2,000-point k-mesh for the density of states): 23 s on 16 vCPUs (Intel Xeon).", "Together these used 13 vCPU-minutes."]}}